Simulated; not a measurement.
{"formula": "CuAlTiS4", "space_group": "Imma", "property": "orbital make-up of the electronic states", "method": {"name": "r²SCAN, with Löwdin's projections of the states", "program": "our DFT code", "known_error": "In our tests on 61 crystals, our DFT code and VASP agreed within 0.05 eV on a centre and 1 point on a share nine times in ten, but another choice of orbitals often changes a share by 10 to 60% of itself, and typically moves a centre by 0.1 eV, or by 0.3 for an early metal's d and 0.7 for a metal's p."}, "notes": ["Our DFT code projects the states on free atoms' orbitals, made orthogonal by Löwdin's method, and our own script averages over energy, so counts and shares are approximate.", "A shell's centre is the mean energy of the middle 80% of its filled states, over all its element's atoms, and its marks are the means around their 10% and 90% points. Its count includes its share of the bonds, so a formally empty shell has one too.", "Energies are from the Fermi level, and states are counted down to −12 eV, or −17 for Al 3p, Ti 3d and S 3p. A shell may have gaps between its marks, so its centre is a mean and needn't be a level. Weight in a distant band can pull a mark far out, and the centre too.", "Densities of states are of both spins, and are converged to about 5%, except beside narrow peaks and in dips. Those at the Fermi level are averaged over about 0.1 eV, so beside a steep edge they take in its tail.", "The rest of the states lies in shells that aren't named, such as most elements' outer s, or in no orbital, as between the atoms. Most metals' empty p shells aren't projected on, so their neighbours' counts and shares take in part of that weight.", "The remaining notes are on the crystal's structure and ground state.", "r²SCAN puts Cu's and Ag's filled d levels too high, so such a compound's gap is typically 0.6 to 1.1 eV too narrow, and can close."], "values": {"filled_shells": {"Cu 3d": {"electrons_per_atom": 9.7, "centre_eV": -2.06, "lower_mark_eV": -4.0, "upper_mark_eV": -0.9}, "Al 3p": {"electrons_per_atom": 1.7, "centre_eV": null, "lower_mark_eV": null, "upper_mark_eV": -2.7}, "Ti 3d": {"electrons_per_atom": 2.5, "centre_eV": -3.4, "lower_mark_eV": null, "upper_mark_eV": -1.1}, "S 3p": {"electrons_per_atom": 4.7, "centre_eV": -3.62, "lower_mark_eV": -5.9, "upper_mark_eV": -1.3}}, "states_at_the_fermi_level_per_eV_per_atom": 0.036, "mean_states_per_eV_per_atom_in_ranges_from_the_fermi_level": {"−1.5 to 0 eV": 0.61, "−0.3 to 0 eV": 0.087, "0 to 0.3 eV": 0.073, "0 to 1.5 eV": 0.57}, "shares_at_the_fermi_level_percent": {"S 3p": 44, "Ti 3d": 28, "Cu 3d": 21, "the rest": 7}, "states_at_the_fermi_level_per_eV_per_atom_of_its_element": {"Cu 3d": 0.052, "Al 3p": 0.001, "Ti 3d": 0.07, "S 3p": 0.028}}, "structure": {"cell": {"a": 6.977, "b": 7.048, "c": 10.061}, "sites": [["Cu", "4e", 0, 0.25, 0.622], ["Al", "4a", 0, 0, 0], ["Ti", "4c", 0.25, 0.25, 0.25], ["S", "8h", 0, 0.0093, 0.245], ["S", "8i", 0.2329, 0.25, 0.007]], "relaxed_in": "r²SCAN", "starting_structure": "a calculated one from the Alexandria database"}, "ground_state": {"method": "r²SCAN", "program": "our DFT code", "energy_above_hull_meV_per_atom": 10, "magnetic_order": "none"}, "notes_on_the_results": {"notes": ["Part of Al 3p lies far down, among the s bands, which pull its lower mark down to −13.9 eV, and can pull its centre too, which comes out at −8.07 eV, so neither is given as a value.", "Part of Ti 3d lies far down, among the s bands, which pull its lower mark down to −8.4 eV, so that isn't given as a value.", "Within 1.5 eV of the Fermi level the density of states, per eV and atom and averaged over about 0.1 eV, is highest (1.25) at the lower end of that range. Within 1.5 eV of the Fermi level it is lowest (0.036) at the Fermi level."]}, "run_times": {"this_property": ["Our DFT code, r²SCAN single point with density of states (14 atoms, 7×7×7 k-mesh, 13×13×13 k-mesh for the density of states): 39 s on 16 vCPUs (AMD EPYC)."]}}